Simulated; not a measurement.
{"formula": "Rb2CeBr8", "space_group": "C2/m", "property": "refractive index and optical absorption", "method": {"name": "r²SCAN+rVV10 by independent particles, moved to HSE06's gap, without excitons, local fields, phonons or spin–orbit coupling", "program": "dft", "known_error": "In our tests on 54 crystals with direct gaps over 1.2 eV, it missed the refractive index measured below the gap by 3% on average, while Abbe numbers were about a quarter too high, and absorption near the edge was often only half the measured."}, "notes": ["The onsets share the error of HSE06's gap. In our three tests on gaps that end in an empty f level, HSE06 without spin–orbit coupling lay 0 to 1.1 eV above the measured optical gap.", "Coordinates of k are in the reciprocal axes of the conventional cell.", "The remaining notes are on the crystal's structure and ground state.", "r²SCAN leaves the 4f electron of trivalent Ce at the Fermi level, which can make an insulator a metal. A partly filled 4f shell has several states in r²SCAN, and a calculation can end in one that is up to 0.1 eV per atom above the lowest."], "caution": "Some of these results are doubtful; see the notes after them.", "values": {"refractive_index_at_long_wavelengths": 1.88, "electronic_permittivity": 3.53, "refractive_index_at_589_nm": 2.03, "refractive_index_at_589_nm_by_polarisation": {"at 56° from c": 1.83, "along b": 1.83, "at 25° from a": 2.36}, "birefringence_at_long_wavelengths": 0.422, "birefringence_at_589_nm": 0.528, "abbe_number": null, "onset_of_direct_absorption_at_1_per_μm_eV": 2.38, "onset_above_band_gap_eV": 0.2, "onset_of_direct_absorption_at_10_per_μm_eV": 2.91, "direct_absorption_at_589_nm_per_μm": 0, "efficiency_of_an_ideal_solar_cell_0.5_μm_thick_by_direct_absorption_percent": 13.1}, "structure": {"cell": {"a": 11.42, "b": 10.981, "c": 8.314, "beta": 121.68}, "sites": [["Rb", "4i", 0.2093, 0, 0.6189], ["Ce", "2a", 0, 0, 0], ["Br", "4i", 0.284, 0, 0.2748], ["Br", "4i", 0.4384, 0, 0.0816], ["Br", "8j", 0.0303, 0.1719, 0.7781]], "relaxed_in": "r²SCAN+rVV10", "starting_structure": "a calculated one from the Alexandria database"}, "ground_state": {"method": "r²SCAN+rVV10", "program": "dft", "energy_above_hull_meV_per_atom": 72, "magnetic_order": "none"}, "notes_on_the_results": {"notes": ["Every transition is moved up by 1.21 eV, which makes the least direct gap 2.21 eV, as in HSE06. The band gap in HSE06 is 2.18 eV, and without phonons nothing is absorbed between the two.", "The transition across r²SCAN+rVV10's least direct gap, at the zone-boundary point k = (0, 1, 0), is forbidden or nearly so: its Kane energy 2|p|²/m is under 0.01 eV. The first transition at that point whose mean Kane energy is 1 eV or more lies 2.16 eV higher.", "Some polarisation reaches 1 per μm at 2.36 eV, and at 2.46 eV all of them do, a spread of 0.10 eV. The first polarisation lies at 18° from a and the last at 54° from c, 86° apart.", "Up to 9 eV, the mean ε₂, smoothed by 0.1 eV, has peaks of 2.0 at 3.0 eV, 11 at 4.3 eV, 3.1 at 4.8 eV and 2.6 at 7.0 eV.", "The mean index rises by 0.1190 from 656 to 486 nm, for an Abbe number of 8.6, which doesn't count, since the crystal absorbs at or near those wavelengths.", "Sunlight (AM1.5G) offers 10.9 mA/cm² above the band gap of 2.18 eV, of which a film 500 nm thick on a mirror, with no reflection at its front, absorbs 7.6. With only the radiative loss of a perfect absorber with that gap, a film's efficiency would be 13.1%. That is as uncertain as the absorption near the edge.", "The shift exceeds the gap that it corrects, so the strength of the absorption near the edge is uncertain. Local fields would lower the index and the absorption most for light polarised perpendicular to its layers. In our tests on four layered semiconductors, that index less the one within the layers was 0.2 to 0.6 too high, so a large birefringence may be half the real one, and a small one many times too small or of the wrong sign. r²SCAN+rVV10 misplaces the f levels of Ce, so the transitions from or to them are unreliable.", "Spin–orbit coupling, which is left out, narrows the band gap by 0.08 eV, and may move the onsets by as much.", "The remaining notes are on the crystal's structure and ground state.", "At its size, the gap in r²SCAN+rVV10 is typically 20 to 40% too narrow, by our tests, and can be under half the real one.", "Its Ce comes out tetravalent, with no moment, which is doubtful in a compound without N, O, F or Cl: in our tests Ce was trivalent in all 30 such compounds that had a gap and a measured structure, though most of their formulas ask for that. So the real crystal, if it exists, may have moments on Ce, and then a narrower gap or none, whatever the method's usual error."]}, "run_times": {"this_property": ["HSE06 single point with band energies (11 atoms, 36 k-points, bands at 6 k-points): 2.0 min on 32 vCPUs (Intel Xeon).", "r²SCAN+rVV10 single point with independent-particle optics (11 atoms, 36 k-points, 129 bands, k·p interpolation between the k-points): 2.2 min on 4 vCPUs (Intel Xeon).", "r²SCAN+rVV10 single point with independent-particle optics (11 atoms, 36 k-points, 1 k-point for the optics, 32 empty bands): 2.2 min on 4 vCPUs (Intel Xeon).", "Together these used 81 vCPU-minutes."]}}